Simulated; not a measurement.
{"film": "amorphous In–Ga oxide (In:Ga = 1:5)", "defect": "one H in an oxygen vacancy", "method": "Plane-wave PAW DFT in VASP 6.6.1, with the potentials In_d, Ga_d_GW, Zn, O and H, at 450 eV, in a periodic amorphous cell of about 72 metal atoms, made self-consistent at the one k-point (¼, ¼, ¼). Each run begins with a rough one in PBEsol, which in a charged cell gives a BRMIX warning, as it starts from neutral atoms. Every run is a single point at a structure that r²SCAN relaxed in our DFT code, in a cell that a learned potential had quenched. A defect's structure is a minimum from a search about one site. It needn't be the lowest there, nor its charge the stable one. The cell has one defect for about 100 O, and a uniform background cancels any charge. Its O are matched to the perfect film's by the least movement, which also names any vacant site, and a distance from the defect is from the nearest of that site and its H. r²SCAN and LAK are meta-GGAs, and HSE06 is a screened hybrid. A quadrupole coupling, as NMR sees it, is C_Q = eQV_zz/h, where V_zz is the largest principal value in size of the electric field gradient at the nucleus, with the atoms at rest and no spin. η is that tensor's asymmetry, from 0 to 1, and near 1 the sign of C_Q means little. Q is 2.85783 for ²H, −25.58 for ¹⁷O, 772 for ¹¹⁵In, 107 for ⁷¹Ga and 122 for ⁶⁷Zn, in mb (Pyykkö, Mol. Phys. 116, 1328, 2018), the last good to 8%. The cores are frozen, so their polarisation is left out. The atoms described are any H, any hydroxyl's O, the nearest metal to any H on metal and, where electrons are trapped, the nearby metal or pair of metals whose spheres gain most s electrons in r²SCAN. Beside an H, those must also match the metals that hold the electrons in our DFT code. If that leaves no O or no metal, the most changed one is added, which is that within 4 Å whose 1s level the defect moves most, up or down. In, Ga and Zn count as bonded to O within 2.65, 2.35 and 2.5 Å, and to H within 2.45, 2.2 and 2.25, and H to O within 1.3.", "film's_making": "The film is modelled by 8 cubic, periodic and stoichiometric cells of 180 atoms, with no surface and no hydrogen of their own. A learned potential cooled each from a melt, at 10 K/ps from 1,900 to 700 K, at no pressure. r²SCAN relaxed the cells to zero pressure, though a cube keeps a shear stress of about 1 GPa, and aged them: it put a vacancy (neutral, and +2) or a proton at each O, or a hydride beside each metal atom, relaxed, undid that and relaxed again, and kept any form that was over 0.04 eV lower with no O–O or metal–metal bond. A wider search can still find lower ones. A sputtered or ALD film isn't made so, and its structure may differ.", "known_errors": "Against PySCF's r²SCAN with all electrons in 11 small molecules, the gradients at In, Ga and Zn were on average 10 to 12% too small with the usual potentials, and 2 to 4% with semicore ones, which free the next s and p shells. With either they were about 4% too small at O, and 3% too large at H. In four cells of amorphous InGaZnO₄, semicore potentials raised In's by 10%, Ga's by 9% and Zn's by 4%. No value here is corrected for that. In five defects' cells with the usual potentials, a cutoff of 600 eV or four k-points moved an element's in r²SCAN by under 1% on average. No larger cell was tried, and no second code has repeated a film.", "lab_check": "Against seven measured couplings of Zn, Ga and O in crystalline oxides and hydroxides, r²SCAN's median miss was 20%, which misses our bar of 15%, LAK's 20% and HSE06's 18%. r²SCAN's were 20 to 26% too small at three Ga, 43% at the one Zn, and up to 17% too large at three O. With semicore potentials, which we tried afterwards, its median miss was 18%. We found none at In or H, or in a film.", "series": "Quadrupole couplings: single H atoms in oxygen vacancies in amorphous In–Ga oxide (In:Ga = 1:5)", "cell": {"name": "cell 3, site 167", "atoms_with_no_defect": "In12 Ga60 O108", "side_Å": 13.06, "film's_density_g/cm³": 5.5}, "charge": "+1", "hydrogen_is": "H on metal", "metals_about_the_vacant_site_in_the_perfect_film": "Ga3", "atoms_within_4_Å_of_the_defect_or_described_below,_by_their_numbers_in_this_cell,_xyz_in_Å": "the vacant site: 0.38 0.14 -0.12; H 179: 0.00 0.00 0.00; Ga 42: 0.71 -1.01 1.11; Ga 52: -1.54 0.00 -0.89; Ga 35: 2.39 0.93 -0.63; O 158: 0.95 2.16 -1.11; O 89: 2.39 -0.23 1.06; O 169: -2.30 -1.13 0.61; O 149: -1.29 -1.55 -1.90; O 98: 0.36 -2.73 0.55; O 124: -0.32 -0.99 2.69; O 175: -2.51 1.42 -0.18; O 141: 2.84 -0.71 -1.46; O 72: -0.33 2.54 1.60; O 93: -1.31 1.09 -2.53; O 135: 0.86 -0.17 -3.32; O 166: 2.78 2.37 0.54; Ga 32: -2.19 -0.73 2.45; Ga 17: -0.04 2.45 -2.59; Ga 65: -0.38 -3.20 -1.19; Ga 25: -2.11 2.30 1.43; O 96: 1.12 -2.75 -2.28; In 2: 1.08 3.70 0.46; Ga 69: 2.23 -1.41 -3.08; Ga 28: -0.69 -1.12 -3.59; O 102: -2.87 1.01 2.57", "about_this_form": ["This form is a minimum in r²SCAN, but not in HSE06. Relaxing it in HSE06 in our DFT code led to another structure, with a move of 0.9 Å and a formation energy about 0.1 eV lower. All values here, HSE06's included, are at r²SCAN's structure."], "nuclei": [{"nucleus": "²H of atom 179", "is": "an H on metal", "neighbours_(and_how_many_O_each_metal_has)": "Ga at 1.66 Å (3 O), Ga at 1.78 Å (4 O); nearest O at 2.60 and 2.62 Å", "C_Q_MHz": {"r²SCAN": 0.078, "LAK": 0.08, "HSE06": 0.081}, "η": {"r²SCAN": 0.26, "LAK": 0.26, "HSE06": 0.25}}, {"nucleus": "¹⁷O of atom 89", "is": "the most changed O within 4 Å", "neighbours_(and_how_many_O_each_metal_has)": "Ga at 1.85 Å (3 O), Ga at 1.92 Å (4 O), Ga at 2.05 Å (5 O)", "from_the_defect_Å": 2.36, "in_the_perfect_film": "Ga at 1.79 Å (4 O), Ga at 1.80 Å (4 O)", "moved_from_there_Å": 0.5, "in_the_perfect_film_in_r²SCAN": {"C_Q_MHz": -6.95, "η": 0.22}, "C_Q_MHz": {"r²SCAN": 6.66, "LAK": 6.33, "HSE06": 6.82}, "η": {"r²SCAN": 0.72, "LAK": 0.71, "HSE06": 0.73}}, {"nucleus": "⁷¹Ga of atom 42", "is": "the nearest metal to an H on metal", "neighbours": "O at 1.84, 1.85 and 1.88 Å; H at 1.66 Å; nearest metal Ga at 3.10 Å", "from_the_defect_Å": 1.66, "in_the_perfect_film": "O at 1.79, 1.85, 1.86 and 1.91 Å; nearest metal Ga at 3.04 Å", "moved_from_there_Å": 0.17, "in_the_perfect_film_in_r²SCAN": {"C_Q_MHz": -14.3, "η": 0.75}, "C_Q_MHz": {"r²SCAN": -16.3, "LAK": -16.2, "HSE06": -16.9}, "η": {"r²SCAN": 0.68, "LAK": 0.68, "HSE06": 0.68}}], "other_atoms_within_4_Å": {"columns": "the atom (and its neighbours), its distance from the defect in Å, C_Q in MHz in the perfect film in r²SCAN, the same here in r²SCAN, LAK and HSE06, and η here in r²SCAN", "rows": ["Ga 52 (4 O and 1 H, was 5 O) 1.78 -17.6 30.8 30.8 31.9 0.91", "Ga 35 (5 O) 2.21 21.8 -19.4 -19.7 -20.0 0.62", "O 158 (InGa2) 2.32 5.70 5.82 5.48 6.03 0.78", "O 169 (Ga3) 2.63 5.72 5.73 5.39 5.90 0.32", "O 149 (Ga3) 2.77 5.35 5.15 4.84 5.34 0.21", "O 98 (Ga3) 2.81 6.71 6.95 6.59 7.13 0.11", "O 124 (Ga3) 2.88 6.80 6.97 6.58 7.13 0.08", "O 175 (Ga3) 2.89 6.13 6.11 5.75 6.28 0.27", "O 141 (Ga3) 2.92 6.55 6.22 5.94 6.33 0.64", "O 72 (In2Ga) 3.02 5.13 4.69 4.37 4.86 0.94", "O 93 (InGa2) 3.05 6.31 6.18 5.89 6.32 0.33", "O 135 (Ga3) 3.25 -3.75 -3.77 -3.60 -3.85 0.87", "O 166 (In2Ga2) 3.34 -3.03 -2.39 -2.27 -2.48 0.75", "Ga 32 (4 O) 3.37 -16.0 -16.1 -16.1 -16.8 0.76", "Ga 17 (4 O) 3.41 -19.3 21.2 21.2 21.8 0.67", "Ga 65 (5 O) 3.43 -17.5 -18.4 -18.6 -19.1 0.91", "Ga 25 (4 O) 3.44 17.6 18.7 18.6 19.2 0.51", "O 96 (Ga3) 3.68 5.07 5.10 4.86 5.25 0.68", "In 2 (6 O) 3.68 -71 92 91 94 0.72", "Ga 69 (5 O) 3.82 -18.9 -20.0 -20.3 -20.7 0.47", "Ga 28 (4 O) 3.82 25.8 25.1 25.1 25.6 0.76", "O 102 (Ga3) 3.98 6.12 6.22 5.87 6.41 0.37"]}, "run_times": ["r²SCAN ground state, with core levels and field gradients, in VASP, 2 runs (180 atoms): 468 to 642 s each on 16 vCPUs (AMD EPYC, Intel Xeon).", "LAK ground state, with core levels and field gradients, in VASP (180 atoms): 730 s on 16 vCPUs (Intel Xeon).", "HSE06 ground state, with core levels and field gradients, in VASP (180 atoms): 2,858 s on 16 vCPUs (Intel Xeon)."]}